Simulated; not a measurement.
{"formula": "MnHfTiO6", "space_group": "P4_2nm", "property": "band gap and magnetic moments under pressure", "method": {"name": "r²SCAN+U (U = 1.7 eV on Mn and 1.4 eV on Ti), from cells of slightly less and more volume with the shape and atoms relaxed, at 0 K", "program": "dft", "known_error": "In our tests of r²SCAN on nine mostly stiff crystals without moments, the gap's dE/d ln V was on average 1.0 eV from the measured one and its dE/dP 7 meV per GPa, though a soft crystal's error per GPa can be many times that, and those tests say nothing of a magnet's slopes."}, "notes": ["The slopes leave out spin–orbit coupling, which can change them.", "The remaining notes are on the crystal's structure and ground state.", "In our tests on oxides, the gap in r²SCAN with a U missed measured ones by 0.5 eV on average, and was about as often too wide as too narrow.", "r²SCAN+U can choose the wrong magnetic order, or give one to a crystal that really has none."], "values": {"gap_slope_with_pressure_meV_per_GPa": 23.1, "gap_slope_with_log_volume_eV": -5.28, "least_direct_gap_slope_with_log_volume_eV": -5.28, "log_moment_slope_with_log_volume": 0.57, "hydrostatic_bulk_modulus_GPa": 229}, "structure": {"cell": {"a": 4.616, "c": 9.071}, "sites": [["Mn", "2a", 0, 0, 0], ["Hf", "2a", 0, 0, 0.3322], ["Ti", "2a", 0, 0, 0.666], ["O", "4c", 0.1836, 0.1836, 0.8376], ["O", "4c", 0.1976, 0.1976, 0.1558], ["O", "4c", 0.2052, 0.2052, 0.5078]], "relaxed_in": "r²SCAN+U (U = 1.7 eV on Mn and 1.4 eV on Ti)", "starting_structure": "a calculated one from the Alexandria database"}, "ground_state": {"method": "r²SCAN+U", "program": "dft", "energy_above_hull_meV_per_atom": 58, "band_gap_eV": 1.41, "band_gap_with_spin_orbit_eV": 1.42, "magnetic_order": "antiferromagnetic"}, "notes_on_the_results": {"notes": ["With 2% less and more volume (steps of 0.02 in ln V), and the shape and atoms relaxed, in the same magnetic order, the pressure changes by +4.80 and −4.35 GPa, which is a bulk modulus of 229 GPa. Each 1% of volume changes a by 0.39% and c by 0.23%.", "The r²SCAN+U gap changes by +105 meV when squeezed and by −106 meV when stretched, so dE/d ln V is −5.28 eV and dE/dP is 23.1 meV per GPa.", "The gap stays direct, so the least direct gap has nearly the same slope.", "The integral of the spin density's size, which is 0.38 μB per atom, changes by −1.09% when squeezed and by +1.21% when stretched, so d ln m/d ln V is 0.57."]}, "run_times": {"this_property": ["r²SCAN+U relaxation in a fixed cell, 7 runs (36 atoms, 108 k-points, spin-polarised): from 65 s (2 steps) to 3.9 min (6 steps) on 16 vCPUs, summing to 19 min.", "r²SCAN+U single point with band energies, 3 runs (36 atoms, 108 k-points, bands at 46 k-points, spin-polarised): 1.7 to 2.9 min each on 16 vCPUs (Intel Xeon), summing to 6.9 min.", "Together these used 6.8 vCPU-hours."]}}